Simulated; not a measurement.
{"formula": "Ca2Ni2Sn", "space_group": "C2/c", "property": "electric field gradients and quadrupole couplings", "method": {"name": "r²SCAN", "program": "our DFT code", "known_error": "In our tests on 74 crystals, 83 quadrupole couplings of various elements lay typically 10% from the measured ones, and within 25% four times in five, though small ones can be far off."}, "notes": ["The gradients are for atoms at rest. Vzz is the tensor's principal value of largest size. A coupling is the size of eQVzz/h, for the isotope's tabulated quadrupole moment Q (Stone, IAEA, INDC(NDS)-0833, 2021).", "Spin–orbit coupling is left out, which can move the gradients at and beside Sn. In our tests it moved some heavy elements' by next to nothing, and Bi's in Bi₂Se₃ by over half.", "The gradient at Ni is less sure than the known error says. In our repeats of gradients over 0.3 × 10²¹ V/m² that passed our other checks, our DFT code's and VASP's sizes differed by over a quarter at 17 of 48 sites of Ni and 12 of 44 of Ir, against 4% of all others."], "caution": "Some of these results are doubtful; see the notes after them.", "values": {"sites": {"Ca": {"Vzz_1e21_V_per_m2": 2.62, "asymmetry": 0.76, "Vzz_axis": "at 64° to its shortest bond (to Ni)", "isotope": "43Ca", "quadrupole_coupling_size_MHz": 2.58, "highest_NQR_line_MHz": 0.519}, "Ni": {"Vzz_1e21_V_per_m2": 1.2, "asymmetry": 0.27, "isotope": "61Ni", "quadrupole_coupling_size_MHz": 4.7, "highest_NQR_line_MHz": 2.38}, "Sn": {"Vzz_1e21_V_per_m2": -4.96, "asymmetry": 0.17}}}, "structure": {"cell": {"a": 9.527, "b": 5.638, "c": 7.882, "beta": 102.62}, "sites": [["Ca", "8f", 0.1487, 0.137, 0.1479], ["Ni", "8f", 0.1397, 0.3564, 0.5001], ["Sn", "4e", 0, 0.6264, 0.25]], "relaxed_in": "r²SCAN", "starting_structure": "a calculated one from the Alexandria database"}, "ground_state": {"method": "r²SCAN", "program": "our DFT code", "energy_above_hull_meV_per_atom": 93, "magnetic_order": "none"}, "notes_on_the_results": {"notes": ["At Ni and Sn, a coarser mesh of k-points may change the gradient by up to a quarter, or by 0.04 × 10²¹ V/m² where it is small."]}, "run_times": {"this_property": ["Our DFT code, r²SCAN single point with electric field gradients, 2 runs (10 atoms): 25 s (968 k-points) and 30 s (1,920 k-points) on 16 vCPUs (AMD EPYC)."]}}